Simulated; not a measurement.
{"formula": "U4Re7Si6", "space_group": "Im-3m", "property": "phonon-limited electrical resistivity", "method": {"name": "An attempt at harmonic phonons and their coupling to each spin's electrons by linear response in PBEsol, without spin–orbit coupling", "program": "dft", "known_error": "It leaves out magnons and disorder of the spins, and in our tests it gave 0.24 to 0.79 times the measured resistivities of seven magnets that are ordered at 300 K, and Fe's current a polarisation of 21%, against 77% measured in a film (arXiv:2412.20531), but no crystal in those tests has f electrons among its bands."}, "notes": ["It's in PBEsol since we don't run r²SCAN's linear response on magnets.", "The remaining notes are on the crystal's structure and ground state.", "A partly filled 5f shell has several states in r²SCAN, and a calculation can end in one that is up to 0.1 eV per atom above the lowest, with another gap and another ranking of the magnetic orders. In our tests, r²SCAN's volumes for metals with moments on uranium ran from 4% too small to 7% too large.", "DFT can miss strong correlation in the 5f bands of uranium, so the real states at the Fermi level may be quite different.", "r²SCAN can give a metal moments that are too large, or that the real one lacks, and can choose the wrong order."], "caution": "The crystal's structure or ground state is in some doubt; see the notes after the results.", "structure": {"cell": {"a": 8.224}, "sites": [["U", "8c", 0.25, 0.25, 0.25], ["Re", "2a", 0, 0, 0], ["Re", "12d", 0.25, 0, 0.5], ["Si", "12e", 0.3115, 0, 0]], "relaxed_in": "r²SCAN", "starting_structure": "a measured one from the Crystallography Open Database"}, "values": {"resistivity_300K_microohm_cm": null}, "ground_state": {"method": "r²SCAN", "program": "dft", "energy_above_hull_meV_per_atom": 0, "magnetic_order": "ferromagnetic"}, "notes_on_the_results": {"notes": ["No value is given. PBEsol loses its moments, so the response would be of another state than the ground state's. Either state may be the real one. PBEsol treats the f electrons of U as ordinary band electrons, which is wrong where they are nearly localised.", "The remaining notes are on the crystal's structure and ground state.", "The ground state's moments on uranium are the spins alone, without the orbital moments that spin–orbit coupling brings. The real moments on uranium, and their order, may be quite different, and in many such metals they vanish.", "Spin–orbit coupling takes the ground state's density of states at the Fermi level from 0.51 to 0.61 per eV per atom.", "Spin–orbit coupling takes the ground state's largest spin moment from 0.75 to 0.51 μB."]}, "run_times": {"this_property": ["PBEsol single point, 3 runs (17 atoms): from 14 s (7×7×7 k-mesh) to 29 s (7×7×7 k-mesh, spin-polarised) on 4 vCPUs (AMD EPYC), summing to 60 s.", "PBEsol relaxation (17 atoms, 6×6×6 k-mesh, 6 steps): 62 s on 4 vCPUs (AMD EPYC).", "Together these used 8.1 vCPU-minutes."]}}